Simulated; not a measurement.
{"formula": "Rb2MoO2F4", "space_group": "Ama2", "property": "point defect", "of": {"defect": "V on Mo's site"}, "method": {"name": "r²SCAN supercell at one k-point, searched from several starting structures in PBEsol, relaxed in VASP, given its energies by single points in our DFT code, corrected for its size, and set against HSE06's band edges", "program": "VASP 6.6.1 for the supercells' structures, with our DFT code for their energies, our DFT code for the band edges and the permittivity, and pydefect 0.10.1 for the correction", "known_error": "Twenty-nine levels of Ti to Cu, nearly all in tetrahedral semiconductors, were 0.2 eV from measured ones on average, but both in gaps of over 3.5 eV were 0.8 too high; formation energies were 0.5 eV off for Schottky and Frenkel pairs, nearly all in halides, and a like calculation of neutral oxygen vacancies was 0.8 eV off. All those tests but the oxygen vacancies' had VASP's energies for the supercells, and not our DFT code's. The cells weren't relaxed again in our DFT code, which would usually change the energies only slightly. A capture's relaxation and emission peak are more sensitive to that."}, "notes": ["Charges from +1 to −1 were calculated, in a supercell of 72 atoms whose images lie 10.4 Å apart. There, at one mean-value k-point, away from Γ, VASP relaxed twelve defect structures with PBEsol, and then, with r²SCAN, the best at each charge that the defect held. A relaxation stops, often at its first step in the second functional, once it is predicted to gain under 4 meV more in the first or 8 meV in the second, and that gain is counted. One that runs out of steps may have up to 50 meV left. The size correction (after Kumagai and Oba) uses a static permittivity of 6.1 to 7.8 by axis.", "This V has no valence electron left to give once the defect's charge is −1, so at +1 the further holes are on the host's atoms. Only the nearest neighbours are listed, so longer bonds may be left out. In such a compound of Mo, HSE06's gap may be too wide as well as too narrow, and the levels' depths err with it. The edges' error also passes into the formation energies of charged states, and of those with a shallow or localised carrier.", "The remaining notes are on the crystal's structure and ground state.", "In a wide-gap oxide of Ti, V, Nb, Ta, Mo or W, the gap in r²SCAN is typically 0 to 15% below the measured edge of absorption, by our tests."], "caution": "Some of these results are doubtful; see the notes after them.", "values": {"host_band_gap_eV": 5.11, "stable_charges": [1, 0, -1], "transition_levels": [{"charges": "+1/0", "above_valence_band_eV": 1.97, "below_conduction_band_eV": 3.14}, {"charges": "0/-1", "above_valence_band_eV": 2.31, "below_conduction_band_eV": 2.81}], "formation_energy_with_fermi_level_at_valence_band_top_eV": {"+1": null, "0": 1.82, "-1": 4.13}, "formation_energy_with_fermi_level_in_mid_gap_eV": 1.57, "growth_for_these_energies": {"favours_the_defect": "most", "chemical_potentials_from_elements_at_0_K_eV": {"V": -6.07, "Mo": -5.25}, "in_equilibrium_with": ["O₂ gas at 1000 K and 1 bar", "solid Rb₂VF₆ (structure by analogy)", "solid Rb₂VO₂F₃ (structure by analogy)"]}, "unpaired_electrons": {"+1": null, "0": 1, "-1": 0}, "capture_of_a_carrier": {"charge_before": 0, "captures": "electron", "zero_phonon_line_eV": 2.81, "relaxation_energy_eV": 1.61, "mean_phonon_energy_meV": 55, "huang_rhys_factor": 29.4, "classical_barrier_to_nonradiative_capture_eV": 0.22, "emission_peak_if_radiative_eV": 1.19, "emission_width_at_300_K_eV": 0.79}}, "structure": {"cell": {"a": 7.06, "b": 14.106, "c": 6.044}, "sites": [["Rb", "4b", 0.25, 0.0475, 0], ["Rb", "4b", 0.25, 0.2282, 0.4877], ["Mo", "4b", 0.25, 0.385, 0.0106], ["O", "8c", 0.0619, 0.3839, 0.1918], ["F", "4b", 0.25, 0.018, 0.458], ["F", "4b", 0.25, 0.2475, 0.974], ["F", "8c", 0.0694, 0.378, 0.7449]], "relaxed_in": "r²SCAN", "starting_structure": "a calculated one from the Materials Project"}, "ground_state": {"method": "r²SCAN", "program": "our DFT code", "energy_above_hull_meV_per_atom": 0, "magnetic_order": "none"}, "notes_on_the_results": {"notes": ["Aligned by the mean electrostatic potential, HSE06's valence-band top lies 0.81 eV below r²SCAN's, and its conduction-band bottom 0.44 eV above r²SCAN's, whose gap is 3.86 eV with the supercell's settings. Unless it is said below, a deep level stays put while those edges move, so its depth changes by that edge's shift.", "The formation energies and levels are from single points in our DFT code with r²SCAN, at the same k-point, on the structures that VASP relaxed: the perfect cell's and the defect's at charges of +1, 0 and −1. The elements' energies are our DFT code's too, as the chemical potentials are. The structures, the spins, the orbitals that decide which states count and the relaxation that follows a capture are VASP's. So are r²SCAN's own gap and band edges above, and the energy by which the perfect crystal traps a carrier, which therefore compares only roughly with the energies here.", "At a charge of −1, it has 2 O at 1.67 Å and 4 F at 1.87 to 2.11 Å, where Mo had 2 O at 1.72 Å and 4 F at 1.90 to 2.05 Å. At a charge of 0, with one unpaired electron and 97% of the atoms' spin on two O and one V, it has 2 O at 1.72 Å and 4 F at 1.83 to 1.94 Å, where Mo had 2 O at 1.72 Å and 4 F at 1.90 to 2.05 Å. At a charge of +1, it has 4 F at 1.77 to 1.82 Å and 2 O at 1.81 Å, where Mo had 2 O at 1.72 Å and 4 F at 1.90 to 2.05 Å, and lies 0.4 Å off the site, and two O have formed a bond of 1.44 Å.", "At a charge of 0 the defect can capture an electron from the conduction-band bottom, which frees 2.81 eV. The atoms then move, by 5.0 amu^½ Å in mass-weighted distance, and give 1.61 eV to phonons, so the emission peaks at 1.19 eV. Of that relaxation, 0.49 eV is the correction for the cell's size, mostly for the ions' polarisation beyond it. The motion and its forces are only those within the cell. By the forces that set off that motion, the phonons' mean energy is 55 meV, and so the Huang–Rhys factor is 29. That makes the band 0.70 eV wide at half its height in the cold, and 0.79 eV at 300 K. The two states' parabolas cross 0.22 eV up, which is the classical barrier to capture without light. Any error in HSE06's gap passes into these energies. Stiff modes rule the phonons' mean energy, so the Huang–Rhys factor is a lower bound. This isn't the light of a transition within V's own d or f shells, which wasn't calculated. The electron is taken from its band's edge, though by this method it first traps itself in this crystal, by 1.09 eV, which would lower the zero-phonon line by as much. In our tests in GaN, this method's emission peaks were 0.15 to 0.9 eV too low.", "At a charge of −1 at least one starting structure didn't settle, or rearranged the whole cell, and is left out. Where V has a partly filled d or f shell, its levels are less sure, since r²SCAN misplaces such a shell.", "F₂ and O₂ are taken as no richer than at 1000 K and 1 bar, and all else is at 0 K. With the Fermi level near enough to the valence-band top, or less than 0.98 eV below the conduction-band bottom, its energy is below zero, so it would form until it had pushed the Fermi level back.", "Another form of this crystal is 1 meV per atom lower, so this one may be unstable to a distortion that this supercell can't hold.", "With two or more holes, this defect may have a lower structure than the search found, since two O atoms can then bond, and not every pair was tried. So the values that this is likeliest to change aren't given, and the others are for the structures that were found."]}, "run_times": {"this_property": ["Our DFT code, r²SCAN single point (18 atoms, 36 k-points): 19 s on 4 vCPUs (Intel Xeon).", "Our DFT code, HSE06 single point with band energies (18 atoms, 3×3×3 k-mesh, bands at 2 k-points): 37 s on 16 vCPUs (AMD EPYC).", "Our DFT code, r²SCAN single point with band energies (18 atoms, 72 k-points, bands at 4 k-points): 32 s on 4 vCPUs (Intel Xeon).", "Our DFT code, r²SCAN DFPT Γ-point phonons, permittivity and Born charges with their ground state (18 atoms, 36 k-points, further k-points of its own for the field's response): 31 s on 16 vCPUs (AMD EPYC).", "pydefect, finite-size charge corrections, 11 runs: 2 to 3 s each on 4 vCPUs, summing to 25 s.", "Our DFT code, r²SCAN single point, 4 runs (72 atoms, 1 k-point): from 61 s to 2.3 min (spin-polarised) on 4 vCPUs (Intel Xeon), summing to 5.6 min.", "Its runs, timed or not, include those on the perfect crystal, and any on an element, but not those behind its hull of competing phases."]}}